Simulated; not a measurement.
{"formula": "Mg9ZnGa2", "space_group": "P4/mmm", "property": "optical response and colour of a metal", "method": {"name": "r²SCAN", "program": "dft", "known_error": "In our tests on 21 metals, its reflectance near 633 nm missed the measured one by 4 percentage points in the median, but by 19 to 28 in copper, TiN and AuAl₂, and in an earlier test by 38 in VN."}, "notes": ["The spectrum is that of independent particles, without local fields or spin–orbit coupling. The free electrons' damping isn't calculated, but taken as 0.1 eV. The transitions between bands are smeared by 0.1 eV, and their lifetimes, which would smooth peaks and dips, are left out.", "A reflectance is a flat surface's at normal incidence, and the colour is that of its mirror reflection in daylight. They and ε are means over polarisations. The film is free-standing and has that mean ε, and the sunlight is AM1.5G. The sphere is far smaller than the wavelength, and a value for a range is a mean over photon energy. The dip is the lowest clear local minimum from 390 to 750 nm, and its place is only rough.", "The lowest plasmon is taken as the first energy at which ε₁ rises through zero with an ε₂ under 2, or under 5 if that zero is sharp. The strongest peak of energy loss can lie far higher. Over 8 eV ε₁ often grazes zero, so the plasmon can be many eV wide, and another zero could have counted. Its energy hasn't been tested against measurement."], "values": {"unscreened_plasma_energy_of_free_electrons_eV": 7.25, "least_unscreened_plasma_energy_over_polarisations_eV": 6.95, "polarisation_of_plasmon_and_onset": "none, as they are those of the mean ε", "lowest_plasmon_eV": 11.99, "interband_onset_eV": null, "reflectance_percent": {"450 nm": 82, "550 nm": 82, "633 nm": 85, "650 nm": 85}, "permittivity_at_633_nm": {"ε1": -29, "ε2": 16}, "dip_in_reflectance": {"wavelength_nm": 500, "reflectance_percent": 79}, "interband_ε2": {"0.5 eV": 100, "0.75 eV": 47, "1 eV": 40, "1.25 eV": 53, "1.5 eV": 36, "2 eV": 14, "3 eV": 6.8, "5 eV": 1.1}, "plasmonic_quality_−ε1/ε2_at_633_nm": 1.9, "colour_CIELAB": {"L*": 93, "a*": 2, "b*": 1, "C*": 2}, "sunlight_absorbed_by_an_opaque_piece_percent": 16, "daylight_through_a_10_nm_film_percent": 20, "width_of_hyperbolic_range_eV": 0.0, "absorption_of_a_small_sphere_in_water_um2_per_um3": {"400 to 700 nm": 7.6, "700 to 1350 nm": 1.7}, "mean_interband_ε2_from_800_to_2500_nm": 50}, "structure": {"cell": {"a": 4.305, "c": 12.91}, "sites": [["Mg", "1a", 0, 0, 0], ["Mg", "2e", 0, 0.5, 0.5], ["Mg", "2g", 0, 0, 0.3332], ["Mg", "4i", 0, 0.5, 0.1662], ["Zn", "1c", 0.5, 0.5, 0], ["Ga", "2h", 0.5, 0.5, 0.3335]], "relaxed_in": "r²SCAN", "starting_structure": "a guess, made by putting other elements into a known structure and scaling its cell"}, "ground_state": {"method": "r²SCAN", "program": "dft", "energy_above_hull_meV_per_atom": 50, "magnetic_order": "none"}, "notes_on_the_results": {"notes": ["The free electrons' plasma energy is 7.25 eV (7.4 across c and 7.0 along c). With the transitions between bands, the lowest plasmon lies at 11.99 eV, where the mean ε₁ rises through zero and ε₂, with the free electrons' part, is 0.11.", "Up to 8 eV, the mean ε₂ of the transitions between bands has a local peak of 54 at 1.2 eV. It is already over 1 at 0.3 eV, the lowest energy that is looked at, so no onset is given. A clear window, in which it stays under 1 just above the plasmon, is looked for only where the plasmon lies under 5 eV.", "The absorption of a small sphere of it in water has no strong, clear peak between 0.5 and 5 eV, but rises to 135 μm² per μm³ by 5 eV. The sphere's plasmon needs ε₁ near −3.5 and a small ε₂."]}, "run_times": {"this_property": ["r²SCAN single point with independent-particle optics (12 atoms, 256 k-points, 128-point k-mesh for the optics, 137 bands, k·p interpolation between the k-points): 2.3 min on 4 vCPUs (AMD EPYC)."]}}